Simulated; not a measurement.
{"formula": "HoHO", "space_group": "F-43m", "property": "band gap under pressure", "method": {"name": "r²SCAN, from cells of slightly less and more volume with the shape and atoms relaxed, at 0 K", "program": "our DFT code", "known_error": "In our tests of r²SCAN on nine mostly stiff crystals without moments, the gap's dE/d ln V was on average 1.0 eV from the measured one and its dE/dP 7 meV per GPa, though a soft crystal's error per GPa can be many times that; none of those tests used our PAW files with 4f in the core."}, "notes": ["With 4f held in the core, the band edges are those of the other electrons, and the real crystal may have a 4f level between them.", "The remaining notes are on the crystal's structure and ground state.", "Ho is calculated as trivalent, with its 4f electrons held in the core, so their moment and levels are left out. Its PAW file is pslibrary's, regenerated with an added f projector that was set by agreement with VASP.", "The gap in r²SCAN is usually too narrow, but the 4f levels that are left out, above all Pr's and Tb's, can really lie inside a wide gap, and make the real one narrower still."], "values": {"gap_slope_with_pressure_meV_per_GPa": 9.7, "gap_slope_with_log_volume_eV": -1.38, "least_direct_gap_slope_with_log_volume_eV": -1.41, "hydrostatic_bulk_modulus_GPa": 142}, "structure": {"cell": {"a": 5.232}, "sites": [["Ho", "4a", 0, 0, 0], ["O", "4c", 0.25, 0.25, 0.25], ["H", "4d", 0.75, 0.75, 0.75]], "relaxed_in": "r²SCAN", "starting_structure": "a calculated one from the Open Quantum Materials Database"}, "ground_state": {"method": "r²SCAN", "program": "our DFT code", "energy_above_hull_meV_per_atom": 0, "band_gap_eV": 4.2, "magnetic_order_without_4f_moments": "none"}, "notes_on_the_results": {"notes": ["With 2% less and more volume (steps of 0.02 in ln V), and the shape and atoms relaxed, the pressure changes by +2.97 and −2.73 GPa, which is a bulk modulus of 142 GPa.", "The r²SCAN gap changes by +27 meV when squeezed and by −28 meV when stretched, so dE/d ln V is −1.38 eV and dE/dP is 9.7 meV per GPa.", "The least direct gap changes by +28 meV when squeezed and by −29 meV when stretched, so its dE/d ln V is −1.41 eV and its dE/dP is 9.9 meV per GPa."]}, "run_times": {"this_property": ["Our DFT code, r²SCAN relaxation in a fixed cell, 3 runs (3 atoms, 1,024 k-points, 1 step): 6 s each on 4 vCPUs (AMD EPYC), summing to 18 s.", "Our DFT code, r²SCAN single point with band energies, 3 runs (3 atoms, 6×6×6 k-mesh, bands at 33 k-points): 4 to 5 s each on 4 vCPUs (AMD EPYC), summing to 13 s.", "Together these used 2.1 vCPU-minutes."]}}